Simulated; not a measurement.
{"formula": "Zr2O", "space_group": "Pnnm", "property": "relaxed structure and formation energy", "method": {"name": "r²SCAN", "program": "dft", "known_error": "On oxides and halides in our tests, it missed measured formation enthalpies by 0.07 eV per atom and volumes by 1% on average. Its competing phases and elements may have used one too. Put on one zero, their energies agreed within 0.13 meV per atom in nine of ten, but about one magnetic run in fifty ended in another state."}, "notes": ["A learned potential took the relaxation's first steps, and DFT finished it. No distortion of lower symmetry was looked for, except any that an order of spins or orbitals brings, so the crystal may be unstable against one.", "The hull is built from a list of measured and predicted phases of these elements, in the same method. Most of those were relaxed by a learned potential and then loosely by DFT, which in a few left the potential's cell as it was.", "In our tests the cohesive energies of 22 transition metals missed by 0.4 eV per atom on average, and a compound carries its elements' errors in proportion.", "The states at the Fermi level are averaged over about 0.1 eV.", "The formation energy is relative to ω-Zr (lower in r²SCAN than its usual form) and O₂ molecules."], "caution": "Some of these results are doubtful; see the notes after them.", "structure": {"cell": {"a": 5.165, "b": 5.74, "c": 3.214}, "sites": [["Zr", "4g", 0.2411, 0.3377, 0], ["O", "2a", 0, 0, 0]], "relaxed_in": "r²SCAN", "before_relaxation": {"source": "a calculated one from the Open Quantum Materials Database", "space_group": "Pnnm", "cell": {"a": 5.177, "b": 5.752, "c": 3.219}, "sites": [["Zr", "4g", 0.2398, 0.3389, 0], ["O", "2a", 0, 0, 0]]}}, "values": {"formation_energy_eV_per_atom": -1.961, "energy_above_hull_meV_per_atom": 24, "cohesive_energy_eV_per_atom": 6.7, "band_gap_eV": 0.0, "states_at_fermi_level_per_eV_per_atom": 0.39, "unenhanced_sommerfeld_coefficient_mJ_per_K2_per_mol_of_atoms": 0.91, "density_g_per_cm3": 6.92, "volume_Å3_per_atom": 15.88, "magnetic_order": "none", "dimensions_of_bonding": 3, "is_polar": false, "nearest_neighbours_Å": {"Zr–O": 2.29}, "neighbours": {"Zr": "3 O (2 at 2.29 and 1 at 2.30 Å) and 12 Zr at 3.11 to 3.29 Å", "O": "6 Zr (4 at 2.29 and 2 at 2.30 Å) [OZr₆ octahedron]"}, "lowest_mixture_of_other_formulas": [{"formula": "Zr3O", "space_group": "R-3c", "share_of_atoms": 0.667, "formation_energy_eV_per_atom": -1.52, "structure_is_from": "the Materials Project"}, {"formula": "ZrO", "space_group": "P-62m", "share_of_atoms": 0.333, "formation_energy_eV_per_atom": -2.905, "structure_is_by_analogy": true}], "energy_above_that_mixture_meV_per_atom": 21}, "notes_on_the_results": {"notes": ["The crystal lies 24 meV per atom above another structure of this formula, one from OQMD in space group P-31m. That structure has a formation energy of −1.985 eV per atom and 15.9 Å³ per atom, and is listed with 9 atoms in its primitive cell. On its own mesh of k-points, that structure's gap is zero in r²SCAN.", "No lower state came from starting with parallel spins."]}, "run_times": {"relaxation_and_ground_state": ["The learned potential PET-MAD, first guess at the structure, which DFT may not use (6 atoms): 14 s on 4 vCPUs (Intel Xeon).", "r²SCAN single point, 5 runs (6 atoms): from 7 s (90 k-points, spin-polarised) to 9 s (924 k-points) on 4 vCPUs, summing to 37 s.", "r²SCAN relaxation (6 atoms, 400 k-points, 6 steps): 12 s on 4 vCPUs (AMD EPYC).", "r²SCAN single point with band energies (6 atoms, 450 k-points, bands at 360 k-points): 6 s on 16 vCPUs (AMD EPYC).", "Together these used 5.8 vCPU-minutes."]}}